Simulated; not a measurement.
{"formula": "V5O12", "space_group": "P1", "property": "magnetic ground state among collinear orders", "method": {"name": "r²SCAN+U (U = 1 eV on V)", "program": "dft", "known_error": "On oxides and halides with a U in our tests, it told rightly whether a magnet has a net moment or is an antiferromagnet in 158 of 184, missed measured ordered moments by 0.3 μB on average, and gave an order to 10 of 11 that really have none. Its competing phases and elements may have used one too. Put on one zero, their energies agreed within 0.13 meV per atom in nine of ten, but about one magnetic run in fifty ended in another state."}, "notes": ["The moments are spins alone, and a site's is that within a sphere whose radius is about 0.4 of its atom's shortest bond.", "A label such as V1 counts that element's sites, in the structure's order.", "A U can give moments to a compound with one d electron that really has none, as it does the metal SrVO₃, and VO₂, whose ions really pair."], "caution": "Some of these results are doubtful; see the notes after them.", "values": {"magnetic_order": "ferromagnetic", "kind_of_order_is_decided_in_this_method": false, "net_moment_μB_per_formula_unit": 1.0, "magnetisation_T": 0.062, "site_moments_μB": {"V1": 0.08, "V2": 0.07, "V3": 0.05, "V4": 0.65, "O9": -0.11, "O11": -0.04}, "list_of_orders": [{"order": "parallel spins", "energy_meV_per_magnetic_atom": 0}, {"order": "spins opposed in none of the V4–V4 pairs at 4.88 Å, none at 5.25 Å and all at 7.34 Å", "energy_meV_per_magnetic_atom": 0.5}, {"order": "spins opposed in none of the V4–V4 pairs at 4.88 Å, all at 5.25 Å and none at 7.34 Å", "energy_meV_per_magnetic_atom": 1.2}, {"order": "spins opposed in none of the V4–V4 pairs at 4.88 Å, all at 5.25 Å and half at 7.34 Å", "energy_meV_per_magnetic_atom": 1.4}, {"order": "spins opposed in all of the V4–V4 pairs at 4.88 Å, none at 5.25 Å and none at 7.34 Å", "energy_meV_per_magnetic_atom": 2.7}]}, "structure": {"cell": {"a": 4.881, "b": 5.249, "c": 7.34, "alpha": 97.12, "beta": 90.06, "gamma": 91.31}, "sites": [["V", "1a", 0, 0, 0], ["V", "1a", 0.0229, 0.4287, 0.2923], ["V", "1a", 0.479, 0.9026, 0.7592], ["V", "1a", 0.5374, 0.8991, 0.293], ["V", "1a", 0.9678, 0.4048, 0.7535], ["O", "1a", 0.106, 0.3676, 0.5431], ["O", "1a", 0.1688, 0.7081, 0.8604], ["O", "1a", 0.1849, 0.0233, 0.1988], ["O", "1a", 0.3008, 0.1649, 0.8542], ["O", "1a", 0.3223, 0.5507, 0.2442], ["O", "1a", 0.3928, 0.8805, 0.5426], ["O", "1a", 0.6821, 0.8615, 0.037], ["O", "1a", 0.6824, 0.5531, 0.7288], ["O", "1a", 0.6885, 0.1776, 0.3459], ["O", "1a", 0.8132, 0.0619, 0.7523], ["O", "1a", 0.831, 0.6831, 0.3445], ["O", "1a", 0.9073, 0.3363, 0.046]], "relaxed_in": "r²SCAN+U (U = 1 eV on V)", "starting_structure": "a calculated one from the Alexandria database"}, "ground_state": {"method": "r²SCAN+U", "program": "dft", "energy_above_hull_meV_per_atom": 67}, "notes_on_the_results": {"notes": ["By their coarse meshes of k-points, the list's energies can be several meV off.", "Another structure of this formula, one from the Materials Project in space group P2_1/c, lies 39 meV per atom below the crystal.", "The magnetic order is undecided, since the lowest states are too close to rank with confidence. One of them has opposed spins and no net moment, and the values are for another.", "This is the lowest state found from ten collinear starts. The list's distances and energies, per magnetic atom, are from rougher runs with fewer k-points, on the structure relaxed from parallel spins. With the full k-points, and relaxed only where that promised a gain, the best other state lies 0.5 meV per magnetic atom higher. The gap depends on the order: in r²SCAN+U and on the same k-points, another state, with opposed spins and no net moment, has a gap that is 0.10 eV wider. In the rougher runs, an opposed order at +2.8 meV per magnetic atom has a gap in r²SCAN+U that is 0.17 eV wider than parallel spins'. The list leaves out further states, from +1.5 up. The atoms that count as magnetic here are 1/5 of the V.", "The electrons with a U may settle in several states, and this is the lowest that a search found in this cell."]}}